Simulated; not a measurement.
{"formula": "Ag2BiSbSe4", "space_group": "Imma", "property": "point defect", "of": {"defect": "Bi vacancy"}, "method": {"name": "HSE06 supercell at one k-point, with the atoms held where r²SCAN left them after a search in PBEsol, and corrected for its size", "program": "VASP 6.6.1, with our DFT code for the band gap and the permittivities, and pydefect 0.10.1 for the correction"}, "notes": ["Charges from +1 to −3 were calculated, in a supercell of 64 atoms whose images lie 11.6 Å apart. There, at one mean-value k-point, away from Γ, VASP relaxed 23 defect structures with PBEsol, and then, with r²SCAN, the best at each charge that the defect held. A relaxation stops, often at its first step in the second functional, once it is predicted to gain under 4 meV more in the first or 8 meV in the second, and that gain is counted. One that runs out of steps may have up to 50 meV left. The size correction (after Kumagai and Oba) uses a static permittivity of 80 to over 200 by axis.", "At a charge of −1 or above, the vacancy's holes can bond the anions around it in many ways. So further starting structures brought those anions together, or moved one towards the empty site. The most promising new structures, if any, were also relaxed in r²SCAN, and count where it finds them clearly lower. A still lower one isn't ruled out.", "A shallow level's depth isn't the hybrid's own, since the model takes its mass and permittivity from the study in r²SCAN.", "The remaining notes are on the crystal's structure and ground state.", "r²SCAN puts Cu's and Ag's filled d levels too high, so such a compound's gap is typically 0.6 to 1.1 eV too narrow, and can close."], "caution": "Some of these results are doubtful; see the notes after them.", "structure": {"cell": {"a": 8.181, "b": 8.224, "c": 11.604}, "sites": [["Ag", "4a", 0, 0, 0], ["Ag", "4c", 0.25, 0.25, 0.25], ["Bi", "4b", 0, 0, 0.5], ["Sb", "4d", 0.25, 0.25, 0.75], ["Se", "8h", 0, 0.0015, 0.246], ["Se", "8i", 0.2419, 0.25, 0.0007]], "relaxed_in": "r²SCAN", "starting_structure": "a calculated one from the Alexandria database"}, "values": {"host_band_gap_eV": 0.66, "stable_charges": [0, -1, -2, -3], "transition_levels": [{"charges": "0/-1", "above_valence_band_eV": 0.0, "below_conduction_band_eV": 0.66, "kind": "shallow acceptor"}, {"charges": "-1/-2", "above_valence_band_eV": 0.0, "below_conduction_band_eV": 0.66, "kind": "shallow acceptor"}, {"charges": "-2/-3", "above_valence_band_eV": 0.0, "below_conduction_band_eV": 0.66, "kind": "shallow acceptor"}]}, "ground_state": {"method": "r²SCAN", "program": "our DFT code", "energy_above_hull_meV_per_atom": 18, "magnetic_order": "none"}, "notes_on_the_results": {"notes": ["VASP then ran HSE06 on two of the defect's structures and on the perfect cell, with the atoms held. Those are the states that were stable in r²SCAN or might become so, and the hybrid hasn't tested any other charge. The valence-band top is the perfect cell's highest level, moved by r²SCAN's step from its k-point to the true top, and the gap of 0.7 eV is HSE06's by our DFT code. These values leave out spin–orbit coupling, which narrows the ground state's gap by 0.08 eV.", "As the Fermi level rises through the gap, the defect's charge goes from 0 to −1, then −2, then −3. (0/−1) is shallow: no deeper state of its hole was found, and a hydrogen-like model with a calculated band mass of 0.31 free-electron masses binds it by under 0.01 eV. (−1/−2) is shallow: no deeper state of its hole was found, and a hydrogen-like model with a calculated band mass of 0.31 free-electron masses binds it by under 0.01 eV. (−2/−3) is shallow: no deeper state of its hole was found, and a hydrogen-like model with a calculated band mass of 0.31 free-electron masses binds it by under 0.01 eV. No positive state was found to be stable in the gap.", "Counting from the valence-band top, the study from r²SCAN's energies, in the same gap, has (0/−1) shallow, under 0.01 eV from the valence-band top by a hydrogen-like model; (−1/−2) shallow, under 0.01 eV from the valence-band top by a hydrogen-like model; (−2/−3) shallow, under 0.01 eV from the valence-band top by a hydrogen-like model.", "At a charge of −3, its 6 nearest Se (at first 2.95 Å away) move about 0.05 Å outwards.", "In HSE06 some of the charge is in a band at a charge of −2, so that state is left out.", "These further numbers aren't settled. A state at a charge of −2 isn't counted, since some of the charge is in a band. If it is counted, then by HSE06's own states, at −2 and −3, (−2/−3) lies 0.28 eV inside the valence band. The energy of so spread a hole depends on the cell. At its one k-point, the perfect crystal's highest filled level lies 0.34 eV below the valence-band top, and the hole gains up to 0.08 eV by exchange with itself."], "on_the_method": {"known_error": "This sort of defect wasn't checked systematically, but donors' levels deeper than 0.1 eV were 0.3 eV from measured ones on average, and anion vacancies' 0.5 eV."}}, "run_times": {"this_property": ["Our DFT code, HSE06 single point with band energies (16 atoms, 48 k-points, bands at 9 k-points): 6.2 min on 16 vCPUs (Intel Xeon).", "Our DFT code, HSE06 single point (16 atoms, 48 k-points): 3.6 min on 16 vCPUs (Intel Xeon).", "Our DFT code, r²SCAN single point with band energies (16 atoms, 48 k-points, bands at 4 k-points): 32 s on 4 vCPUs (Intel Xeon).", "Our DFT code, r²SCAN DFPT Γ-point phonons, permittivity and Born charges with their ground state (16 atoms, 72 k-points, 7×7×7 k-mesh for the density and further k-points of its own for the field's response): 9.0 min on 16 vCPUs (Intel Xeon).", "Our DFT code, r²SCAN DFPT Γ-point phonons with their ground state (16 atoms, 6×6×6 k-mesh): 6.0 min on 16 vCPUs (Intel Xeon).", "pydefect, finite-size charge corrections, 27 runs: 2 to 4 s each on 4 vCPUs, summing to 69 s.", "Its runs, timed or not, include those on the perfect crystal, and the semilocal search for the defect's structures."]}}